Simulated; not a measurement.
{"material": "amorphous Si₈₃B₁₇ oxide", "family": "silicate glasses and oxynitrides", "design": {"base": "Si", "second": "B", "second_percent": 17, "third": null, "third_percent": 0, "fourth": null, "fourth_percent": 0, "nitrogen": 0}, "nominal_atomic_percent": {"B": 5.83, "O": 65.69, "Si": 28.47}, "method": "One cell of this glass, which learned potentials quenched from the melt and DFT then relaxed. One cell's values scatter about the glass's. Springs kept the hot anions from pairing. So fast a quench leaves more disorder than a real glass has, and the composition may really crystallise or unmix. VASP then calculated the cells in r²SCAN+rVV10 at one k-point, without spin. A learned potential proposes how the ions follow a strain or a field, and directions in which it slides are pinned. That can leave one cell's modulus a fifth too high. The moduli are Voigt's averages, an upper bound. Neighbours are counted within 1.32 times the cation's usual distance to its three nearest anions, and their means are over the cations. The mean bond length averages each kind of bond's median. The formation energy is from the elements' crystals and molecules, with no correction. The electrons' responses are plain r²SCAN's. The spectrum is of independent electrons on a finer mesh, with the empty bands raised by HSE06's shift. Tauc's line is fitted where α is 30,000 to 200,000 per cm, and no gap is given where it ends well below the cells' lowest transitions. The index is at 633 nm, from ε∞ in a finite field, with that spectrum's dispersion.", "check_against_measurements": {"summary": "Against measurements on dense films and bulk glasses of oxides and oxynitrides, this method's mean error, and its root-mean-square error in a change, were: density 1% low and 5% (45 cases); Young's modulus 18% low and 21% (29 cases); index 1% high and 3% (34 cases); dielectric constant κ 3% low and 37% (76 cases); Tauc gap 13% low and 23% (31 cases, and 1 with no value). Over amorphous materials of all sorts, they were 1% high and 2% for 50 bond lengths, and 1% high and 13% for 53 coordination numbers. No formation energy or thermal conductivity was compared.", "properties": {"density": {"bar": "met", "least_change_taken_as_resolved": "12%"}, "Young's modulus": {"bar": "missed, with an error in a change of 21% (23% among films), against a bar of 11% and 64% for predicting no change", "least_change_taken_as_resolved": "26%"}, "refractive index": {"bar": "missed, with an error in a change of 4.1% among films, against a bar of 3.5% and 19% for predicting no change", "least_change_taken_as_resolved": "7%"}, "dielectric constant κ": {"bar": "missed, with an error in a change of 37% (45% among films), against a bar of 15% and 90% for predicting no change", "least_change_taken_as_resolved": "57%"}, "Tauc gap": {"bar": "missed, with an error in a change of 23%, against a bar of 9% and 39% for predicting no change", "least_change_taken_as_resolved": "26%"}, "mean bond length": {"bar": "missed, with an error in a change of 2.7% among films, against a bar of 2% and 22% for predicting no change", "least_change_taken_as_resolved": "4%"}, "mean coordination number": {"bar": "missed, with an error in a change of 13% (15% among films), against a bar of 10% and 69% for predicting no change", "least_change_taken_as_resolved": "17%"}}}, "atoms_in_the_cell": {"B": 6, "O": 65, "Si": 28}, "density_g_per_cm3": 2.15, "youngs_modulus_gpa": 59.773, "mean_coordination": 3.824, "mean_bond_length_angstrom": 1.583, "formation_energy_ev_per_atom": -2.911, "static_dielectric_constant": 3.663, "refractive_index": 1.459, "tauc_gap_ev": 8.609, "bulk_modulus_gpa": 39.53, "shear_modulus_gpa": 23.948, "electronic_dielectric_constant": 2.107, "hse06_gap_between_levels_at_gamma_ev": 7.494, "failures": [], "structure_from_the_learned_potential": {"cubic_cell_side_angstrom": 11.345, "positions_angstrom": {"B": [[10.14, 5.094, 3.801], [1.969, 2.376, 5.772], [10.93, 0.28, 8.283], [9.39, 10.25, 3.769], [5.846, 7.397, 3.817], [8.345, 0.57, 11.304]], "O": [[4.504, 1.86, 0.067], [6.779, 8.565, 9.099], [0.06, 5.276, 4.262], [9.797, 8.424, 10.071], [5.386, 1.243, 6.276], [10.876, 6.248, 9.007], [1.418, 0.56, 3.291], [3.476, 6.436, 11.287], [7.177, 1.269, 11.126], [6.435, 6.515, 7.516], [0.936, 3.984, 8.967], [1.846, 8.792, 7.379], [5.535, 6.908, 5.046], [5.411, 1.413, 9.09], [1.388, 7.291, 5.249], [5.399, 10.763, 10.853], [0.177, 1.488, 8.485], [6.855, 8.837, 0.958], [2.095, 6.367, 8.528], [0.492, 5.292, 6.768], [8.459, 10.146, 2.762], [5.761, 6.248, 10.051], [2.623, 5.043, 5.212], [5.273, 6.794, 2.732], [10.986, 9.971, 0.442], [4.249, 4.324, 3.27], [10.44, 1.723, 3.161], [8.652, 9.281, 7.431], [9.179, 4.358, 4.44], [5.084, 3.878, 5.723], [5.726, 10.471, 2.212], [10.851, 8.846, 6.196], [7.153, 2.672, 4.614], [8.972, 10.349, 5.063], [8.29, 6.383, 9.368], [10.871, 3.048, 0.932], [6.846, 4.835, 3.171], [2.181, 2.53, 7.097], [10.711, 10.209, 3.465], [1.627, 8.294, 11.318], [6.949, 11.106, 7.952], [1.575, 9.872, 4.935], [1.251, 3.184, 2.856], [3.448, 8.387, 9.465], [11.132, 7.692, 1.757], [9.872, 6.129, 0.06], [0.772, 5.298, 1.255], [8.634, 10.754, 10.628], [2.25, 3.256, 0.495], [6.726, 8.428, 3.69], [9.808, 5.587, 2.571], [6.103, 8.979, 6.628], [5.365, 4.885, 0.953], [1.551, 9.538, 2.27], [8.421, 3.013, 2.258], [10.387, 11.328, 7.062], [9.297, 1.026, 0.811], [7.041, 2.55, 7.308], [4.131, 8.861, 0.642], [4.089, 4.144, 10.16], [4.008, 7.402, 7.067], [2.547, 2.028, 9.597], [3.016, 2.525, 4.889], [0.718, 2.143, 5.262], [10.881, 10.715, 9.294]], "Si": [[9.742, 2.225, 1.775], [7.023, 9.468, 2.486], [7.905, 3.717, 3.622], [0.973, 3.698, 1.344], [6.201, 1.169, 7.712], [0.646, 8.89, 1.104], [3.755, 3.969, 4.769], [9.727, 9.971, 6.453], [6.166, 2.671, 5.896], [3.358, 2.816, 10.755], [0.761, 5.468, 8.345], [5.409, 5.183, 2.528], [5.529, 7.457, 6.556], [6.818, 6.92, 9.045], [2.844, 7.743, 8.114], [5.644, 1.0, 10.638], [1.092, 8.707, 5.948], [5.468, 9.735, 0.738], [1.155, 5.702, 5.362], [0.98, 10.379, 3.517], [0.634, 1.92, 3.65], [10.756, 6.174, 1.397], [9.716, 6.817, 9.958], [10.058, 9.963, 10.458], [3.18, 7.997, 11.02], [4.691, 5.432, 10.933], [7.097, 9.509, 7.8], [1.427, 2.496, 8.531]]}}, "structure_relaxed_by_dft": {"cubic_cell_side_angstrom": 11.345, "positions_angstrom": {"B": [[10.135, 5.093, 3.809], [1.978, 2.38, 5.778], [10.932, 0.283, 8.279], [9.397, 10.24, 3.763], [5.84, 7.396, 3.813], [8.348, 0.565, 11.302]], "O": [[4.501, 1.857, 0.075], [6.764, 8.57, 9.108], [0.054, 5.277, 4.27], [9.819, 8.426, 10.062], [5.38, 1.243, 6.274], [10.868, 6.243, 8.993], [1.425, 0.568, 3.283], [3.472, 6.427, 11.288], [7.174, 1.258, 11.127], [6.448, 6.524, 7.512], [0.944, 3.986, 8.975], [1.848, 8.792, 7.381], [5.53, 6.913, 5.048], [5.411, 1.419, 9.094], [1.389, 7.297, 5.244], [5.391, 10.76, 10.849], [0.185, 1.491, 8.466], [6.857, 8.831, 0.945], [2.091, 6.375, 8.55], [0.514, 5.296, 6.77], [8.47, 10.135, 2.75], [5.749, 6.245, 10.041], [2.624, 5.048, 5.19], [5.265, 6.789, 2.729], [10.995, 9.976, 0.445], [4.256, 4.318, 3.263], [10.445, 1.731, 3.162], [8.64, 9.274, 7.432], [9.174, 4.348, 4.44], [5.082, 3.887, 5.727], [5.736, 10.473, 2.204], [10.852, 8.844, 6.205], [7.14, 2.665, 4.607], [8.972, 10.333, 5.058], [8.285, 6.393, 9.384], [10.875, 3.056, 0.938], [6.848, 4.837, 3.168], [2.193, 2.544, 7.103], [10.722, 10.218, 3.464], [1.623, 8.282, 11.329], [6.946, 11.112, 7.954], [1.572, 9.883, 4.943], [1.253, 3.195, 2.864], [3.45, 8.393, 9.475], [11.129, 7.702, 1.775], [9.891, 6.137, 0.059], [0.776, 5.309, 1.27], [8.639, 10.747, 10.628], [2.253, 3.262, 0.499], [6.728, 8.423, 3.677], [9.807, 5.593, 2.577], [6.086, 8.985, 6.638], [5.366, 4.878, 0.944], [1.562, 9.538, 2.276], [8.422, 3.008, 2.258], [10.376, 11.319, 7.064], [9.303, 1.026, 0.806], [7.034, 2.556, 7.307], [4.131, 8.854, 0.649], [4.087, 4.135, 10.153], [4.006, 7.388, 7.081], [2.542, 2.015, 9.606], [3.021, 2.53, 4.886], [0.725, 2.143, 5.265], [10.886, 10.727, 9.298]], "Si": [[9.744, 2.222, 1.772], [7.03, 9.465, 2.478], [7.9, 3.71, 3.62], [0.978, 3.707, 1.35], [6.196, 1.174, 7.712], [0.648, 8.893, 1.113], [3.759, 3.973, 4.763], [9.718, 9.962, 6.455], [6.159, 2.673, 5.894], [3.355, 2.81, 10.757], [0.763, 5.468, 8.35], [5.412, 5.182, 2.52], [5.522, 7.456, 6.558], [6.815, 6.924, 9.049], [2.844, 7.745, 8.125], [5.641, 0.997, 10.642], [1.093, 8.711, 5.95], [5.467, 9.731, 0.734], [1.158, 5.707, 5.355], [0.988, 10.387, 3.519], [0.638, 1.926, 3.652], [10.757, 6.184, 1.407], [9.722, 6.821, 9.956], [10.07, 9.965, 10.458], [3.178, 7.991, 11.028], [4.687, 5.424, 10.927], [7.086, 9.514, 7.807], [1.432, 2.497, 8.532]]}}, "run_times": ["melt and quench on the learned potential PET-MAD-S 1.6 (with VASP's single points, to correct its pressure), 3 runs (99 to 102 atoms): 2,491 to 2,743 s each on 4 vCPUs (Intel Xeon).", "r²SCAN+rVV10 relaxation in VASP, 6 runs (99 to 102 atoms): 306 to 498 s each on 16 vCPUs (AMD EPYC).", "r²SCAN response to a field in VASP, 4 runs (99 to 102 atoms): 847 to 1,536 s each on 16 vCPUs (AMD EPYC).", "r²SCAN+rVV10 force constants in VASP, 4 runs (99 to 102 atoms): 443 to 759 s each on 16 vCPUs (AMD EPYC, Intel Xeon).", "r²SCAN+rVV10 elastic constants in VASP, 6 runs (99 to 102 atoms): 660 to 1,003 s each on 16 vCPUs (AMD EPYC, Intel Xeon).", "HSE06 levels in VASP, 4 runs (99 to 102 atoms): 112 to 170 s each on 16 vCPUs (AMD EPYC).", "r²SCAN optical spectrum in VASP, 4 runs (99 to 102 atoms): 359 to 588 s each on 16 vCPUs (AMD EPYC, Intel Xeon).", "melt and quench on the learned potential PET-MAD-S 1.6, 3 runs (102 atoms): 3,012 to 5,733 s each on 4 vCPUs (AMD EPYC, Intel Xeon).", "r²SCAN response to a field in VASP (again, by damped steps, as the Born charges had missed their sum rule), 3 runs (102 atoms): 1,572 to 2,538 s each on 16 vCPUs (AMD EPYC)."]}